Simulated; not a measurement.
{"step": "ScCp2Cl* → Sc(cyclo[CCHCHCHCH])CpCl* + H*", "covered_by": "CH3CH(CH2)CH3*, 7 in the cell, or 3.4 a nm²", "abbreviations": {"CH3CH(CH2)CH3": "isobutyl, C4H9", "Cp": "cyclopentadienyl, C5H5"}, "face": "Al₃Sc(111)", "about": "Part of a network of reactions for the thermal atomic layer deposition of Al3Sc on itself. The slab was cut from the crystal at rev-vdW-DF2's lattice (a = 4.094 Å), and is 7.3 Å thick, with its lowest 50% of atoms held and Al and Sc outermost. In rev-vdW-DF2 it had the lowest surface energy of 9 endings of 5 low-index faces that aren't polar, each in its smallest cell, at chemical potentials midway between those of the film's equilibria with its two neighbouring solids. In rev-vdW-DF2's tests of this slab with Cl, CO and an adatom, a finer k-mesh than the energies' moved an energy of adsorption by up to 0.03 eV (2.3%), a wider cell (where the site was the same) by 0.04 eV (2.8%), and more held layers by 0.11 eV (7.6%), where the percentages are of those energies' mean size.", "method": "Plane-wave PAW DFT in our DFT code. rev-vdW-DF2 made the structures and vibrations, from starts that learned potentials proposed, and r²SCAN+rVV10, optB88-vdW and RPBE are single points on those structures. optB88-vdW is close kin to rev-vdW-DF2, so their agreement shows little. RPBE has no dispersion, so it binds large fragments too weakly, to the slab and to each other. A star marks what is adsorbed. Energies are electronic, with no zero-point energy unless they say so. PET-MAD ran with D3 dispersion. The slab is Al84Sc28, with its lowest 56 atoms held, in a cell of 2.03 nm² by 27.5 Å, with a dipole correction. Its k-mesh is 2×2 shifted for structures and 2×2 shifted for energies, which are extrapolated from a Gaussian smearing of 0.2 eV. Each energy had a search for lower electronic states. rev-vdW-DF2's also tested for a magnet, and the other methods have spin only where it found one. In a bond or a structure the slab's atoms are marked (s) and the layer's (l), and z is from the slab's highest atom under the layer alone. Atoms count as bonded within 1.22 times the sum of their covalent radii plus 0.1 Å, and hollows of different stacking aren't told apart. Wavenumbers are with the slab held still, so by the reduced mass the stretch of a bond to one of its atoms is too low, by up to about half where that atom is much the lighter. The layer is held still too, so the stretch of a heavy atom's bond to one of its light atoms can be several times too low. The layer's copies are spectators, and whatever the equation names is added to them. Every structure has that same count, which stay whole on the slab but are arranged anew, and its energy is taken against the layer alone, as its own search arranged it, which needn't be the lowest way. What is added can squeeze the spectators into the rest of a small cell, which can cost more than on a wide face at this coverage. Only a metal atom that is added, bare or in a complex, may bond to spectators, and not if one of its ligands is their like. Any other bond to one counts as another species, and so as another step. Whether such a layer would form, or last at a process's temperature, isn't tested here. Each reactant and product is at its lowest found, in a cell of its own with the whole layer. But ScCp2Cl* was sought by landing the free molecule, so a lower form may lie behind a barrier. A path may pass through such a form, and the values still count from the given one.", "the_layer_alone_in_rev-vdW-DF2": {"copies_by_their_bonds": {"C to 1 Al and 1 Sc; H to 1 Sc": 7}}, "search": "The learned potential PET-MAD began 18 scans and 40 guesses with the bonds half made, tried tops in 112 further arrangements of the spectators, and refined the lowest. DFT tried 3 of its lowest paths, and a lower one may exist. Moves between sites, of the spectators too, are taken to be faster than the step.", "known_errors": ["Against 15 barriers of small molecules on Ru, Rh, Ir and NiAl, derived from measurements (three are those of functionals that match molecular beams, one of them RPBE), the mean absolute error was 0.41 eV (46% of the mean size) in rev-vdW-DF2, 0.50 (55%) in r²SCAN+rVV10, 0.35 (39%) in optB88-vdW and 0.16 (18%) in RPBE. On average rev-vdW-DF2 put the 7 from the gas 0.56 eV (77%) too low, the 5 splittings on the surface 0.29 eV (31%) too low and the 3 recombinations 0.28 eV (22%) too high. In rev-vdW-DF2, 29 differences between them of over 0.2 eV (0.87 on average) were 58% off, and 86% had the right sign. So rev-vdW-DF2 missed our pass mark (0.2 eV and 25%, with differences under 50% off and 85% right in sign). RPBE met it. Trends between faces are barely tested. No measured case had a halogen, a precursor or a large ligand, or was on Mo or a silicide.", "In all 26 whole reactions that were checked against tabulated enthalpies (of metal halides, carbonyls and RuO₄), all four methods put the way from the gaseous precursor to the film too far uphill, by a mean 1.6 to 1.9 eV a molecule (47% to 57% of the mean size). Their spread doesn't show this error, and how it's shared among the steps is unknown.", "That check is of clean faces. Among spectators only two values were checked, water's binding among O on Ru and CO's barrier to burning among O on Rh (with 0.44 of a layer, against the measured 0.5), and the mean absolute error was 0.18 eV (20% of the mean size) in rev-vdW-DF2, 0.33 (37%) in r²SCAN+rVV10, 0.18 (21%) in optB88-vdW and 0.27 (30%) in RPBE. These are too few for a pass.", "A lower arrangement may exist. A fragment that is no step's reactant has seldom had such a start.", "Of 161 random states and tops on covered faces, a search twice as long from another seed found one lower by over 0.1 eV for 29 (18%), by 1.12 eV at most, and only a higher one for 25. It found one for 1 of the 2 that had none.", "In 14 random cases with no spin in the narrower cells, VASP's r²SCAN+rVV10 gave the saddles' heights over their two ends within 0.008 eV of this program's on average (1.0% of their mean size), and 0.04 eV at worst."], "outcome": "The top is a saddle that was converged on DFT's forces, with a negative curvature along its mode. DFT relaxations from its two sides gave the structures before and after it. Those could stop at 0.05 eV/Å, so either may be a shelf and no true minimum.", "top_above_the_reactants_eV": {"covered": {"rev-vdW-DF2": 1.58, "r²SCAN+rVV10": 1.65, "optB88-vdW": 1.66, "RPBE": 2.58, "range": "1.00 eV, 54% of their mean size (0.08 eV without RPBE)"}, "clean": {"rev-vdW-DF2": 0.59, "r²SCAN+rVV10": 0.58, "optB88-vdW": 0.68, "RPBE": 1.12}}, "top_above_the_free_molecule_eV": {"covered": {"rev-vdW-DF2": 1.06, "r²SCAN+rVV10": 1.06, "optB88-vdW": 0.87, "RPBE": 3.93, "range": "3.06 eV, 177% of their mean size (0.19 eV without RPBE)", "signs": "agree"}, "clean": {"rev-vdW-DF2": -0.81, "r²SCAN+rVV10": -0.83, "optB88-vdW": -0.83, "RPBE": 0.96}}, "rise_of_the_top_from_the_clean_face_eV": {"rev-vdW-DF2": 1.87, "r²SCAN+rVV10": 1.89, "optB88-vdW": 1.7, "RPBE": 2.97, "range": "1.27 eV, 60% of their mean size (0.19 eV without RPBE)", "signs": "agree"}, "rates": {"about": "By transition-state theory, at kT/h over the highest in free energy of the top and the two sides, with no tunnelling, diffusion or count of equivalent paths. Where two fragments meet, a constant is per site, and is to be multiplied by both coverages. The adsorbate's atoms vibrate harmonically on a rigid slab, with imaginary modes and those under 50 cm⁻¹ raised to that, which understates the entropy of what is loosely bound. They leave out the layer's own vibrations and the entropy of its arrangements. The products apart have no energy here, so no rise to them is counted.", "°C": [200, 300, 400], "forward": {"rev-vdW-DF2_zero_point_change_to_the_top_eV": -0.19, "rev-vdW-DF2_prefactor_over_the_top_at_300_°C_per_s": "3.1e+11", "log10_rate_constant_per_s": {"rev-vdW-DF2": [-3.3, -0.7, 1.2], "r²SCAN+rVV10": [-4.1, -1.3, 0.7], "optB88-vdW": [-4.1, -1.4, 0.6], "RPBE": [-14.0, -9.5, -6.3], "range": [10.7, 8.8, 7.5], "range_without_RPBE": [0.8, 0.7, 0.6]}}, "from_the_gas": {"about": "Of an ideal gas that is trapped at every collision, and then either leaves or takes this step, on 15 sites a nm². It assumes a free way to where the path begins, which may be a ready hole in the layer, so the real chance may be orders of magnitude lower.", "collisions_per_site_and_s_at_10_Pa": [5600.0, 5100.0, 4700.0], "log10_chance_per_collision_if_the_way_in_is_free": {"rev-vdW-DF2": [-16.0, -14.1, -12.8], "r²SCAN+rVV10": [-16.0, -14.1, -12.8], "optB88-vdW": [-13.9, -12.4, -11.3], "RPBE": [-46.5, -39.3, -34.2], "range": [32.6, 26.9, 22.9], "range_without_RPBE": [2.1, 1.7, 1.5]}}}, "in_rev-vdW-DF2": {"apart": {"ScCp2Cl*": "it lies clear of the slab; Sc to a spectator's H"}, "along_the_path": {"before": {"eV_against_the_top_on_the_structures_mesh": -1.51, "parting_C12–H13_Å": 1.09, "bonded": "Cl to 1 Sc"}, "top": {"eV_against_the_top_on_the_structures_mesh": 0.0, "parting_C12–H13_Å": 1.47, "bonded": "C to 1 Al; H to 1 Al and 1 Sc; Cl to 1 Sc; Sc to a spectator's H; Sc to a spectator's C"}, "after": {"eV_against_the_top_on_the_structures_mesh": -0.82, "parting_C12–H13_Å": 2.95, "bonded": "C to 1 Al and 1 Sc; H to 2 Al and 1 Sc; Cl to 1 Sc; Sc to a spectator's H"}}, "at_the_top": {"bonds_to_the_slab_Å": {"C12–Al(s)": [2.33], "H13–Al(s)": [2.0], "H13–Sc(s)": [2.1], "Cl22–Sc(s)": [2.68]}, "own_bonds_Å": {"Sc1–C2": 2.48, "Sc1–C4": 2.5, "C2–C4": 1.42, "Sc1–C6": 2.49, "C4–C6": 1.41, "Sc1–C8": 2.46, "C6–C8": 1.42, "Sc1–C10": 2.47, "C2–C10": 1.42, "C8–C10": 1.42, "Sc1–C12": 2.59, "Sc1–C14": 2.52, "C12–C14": 1.45, "Sc1–C16": 2.45, "C14–C16": 1.41, "Sc1–C18": 2.4, "C16–C18": 1.42, "Sc1–C20": 2.45, "C12–C20": 1.45, "C18–C20": 1.42, "Sc1–Cl22": 2.48}, "bader_charge_e": -0.95, "bader_charges_e": {"Sc1": 1.68, "C2": -0.15, "C4": -0.15, "C6": -0.14, "C8": -0.16, "C10": -0.13, "C12": -0.54, "C14": -0.16, "C16": -0.16, "C18": -0.16, "C20": -0.17, "Cl22": -0.75}, "work_function_eV": {"the_layer_alone": 3.69, "with_it": 3.32}, "wavenumbers_cm-1": "1267i 53 62 73 79 95 110 119 152 159 180 181 235 246 262 272 324 347 380 579 587 604 604 715 764 768 773 786 790 819 826 829 833 834 864 878 883 987 1004 1013 1023 1048 1051 1058 1092 1116 1127 1219 1249 1261 1335 1357 1364 1388 1394 1427 1433 3089 3111 3118 3122 3131 3131 3140 3145 3156", "to_the_nearest_spectators_Å": ["Sc1–H(l) 2.18", "Sc1–C(l) 2.78", "C12–H(l) 2.46", "Cl22–H(l) 2.59"], "structure_Å": "Sc1 0.00 0.00 3.91; C2 0.59 -1.80 5.51; H3 1.27 -2.59 5.18; C4 0.96 -0.58 6.14; H5 1.97 -0.28 6.40; C6 -0.22 0.16 6.38; H7 -0.27 1.13 6.86; C8 -1.32 -0.60 5.90; H9 -2.36 -0.31 5.94; C10 -0.81 -1.82 5.37; H11 -1.40 -2.61 4.92; C12 -0.37 1.62 1.92; H13 0.49 0.81 1.05; C14 0.54 2.22 2.87; H15 1.55 2.55 2.63; C16 -0.11 2.44 4.10; H17 0.32 2.94 4.97; C18 -1.43 1.93 3.99; H19 -2.20 1.96 4.76; C20 -1.58 1.41 2.68; H21 -2.50 0.97 2.29; Cl22 -0.52 -1.68 2.16; Al(s) -0.38 2.52 -0.23; Sc(s) -0.80 -0.33 -0.15; Al(s) 1.88 0.62 -0.38; H(l) 2.17 0.11 4.11; C(l) 2.67 -0.37 3.24; H(l) -1.37 3.86 2.13; H(l) -2.88 -1.22 3.12"}}, "notes": ["ScCp2Cl* is bound differently on the clean face (Cl to 1 Sc), so the two faces' values are of unlike states.", "In RPBE the reactant lies above the free molecule at this structure, so barriers and rates from that state mean little there."], "run_times": ["a search for a fragment's layers with the learned potential PET-MAD (268 atoms): 8,080 s on 16 vCPUs (Intel Xeon).", "anneals by molecular dynamics, and relaxations with a learned potential, and not DFT (203 atoms): 149 s on one shared H100.", "relaxations with a learned potential, and not DFT (203 atoms): 2 s on one shared H100.", "rev-vdW-DF2 relaxation of a slab in our DFT code, 4 runs (203 atoms): 196 to 915 s each on 16 vCPUs (AMD EPYC, Intel Xeon).", "rev-vdW-DF2 single point on a slab in our DFT code, with a search for lower electronic states, 4 runs (203 to 225 atoms): 67 to 461 s each on 16 vCPUs (AMD EPYC, Intel Xeon).", "a search for a fragment's poses with the learned potential PET-MAD (134 atoms): 1,449 s on 16 vCPUs (Intel Xeon).", "a search for a step's saddles with the learned potential PET-MAD, 2 runs (134 to 225 atoms): 1,583 to 2,952 s each on 16 vCPUs (AMD EPYC, Intel Xeon).", "a search for a fragment's poses among spectators with the learned potential PET-MAD (225 atoms): 1,124 s on 16 vCPUs (AMD EPYC).", "rev-vdW-DF2 search for a saddle and its ends in our DFT code, with the learned potential PET-MAD choosing the steps (225 atoms): 4,259 s on 16 vCPUs (Intel Xeon).", "r²SCAN+rVV10 single point on a slab in our DFT code, with a search for lower electronic states, 2 runs (203 to 225 atoms): 152 to 284 s each on 16 vCPUs (AMD EPYC, Intel Xeon).", "optB88-vdW single point on a slab in our DFT code, with a search for lower electronic states, 2 runs (203 to 225 atoms): 80 to 200 s each on 16 vCPUs (AMD EPYC, Intel Xeon).", "RPBE single point on a slab in our DFT code, with a search for lower electronic states, 2 runs (203 to 225 atoms): 43 to 160 s each on 16 vCPUs (AMD EPYC, Intel Xeon).", "rev-vdW-DF2 force constants of an adsorbate by finite differences in our DFT code, 4 runs (225 atoms): 821 to 1,600 s each on 16 vCPUs (AMD EPYC, Intel Xeon)."]}